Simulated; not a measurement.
{"formula": "MgPd3Au2", "space_group": "Cmmm", "property": "relaxed structure and formation energy", "method": {"name": "r²SCAN", "program": "dft", "known_error": "On alloys and other crystals with few anions or none in our tests, it missed measured formation enthalpies by 0.05 eV per atom and volumes by 1.5% on average. Its competing phases and elements may have used one too. Put on one zero, their energies agreed within 0.13 meV per atom in nine of ten, but about one magnetic run in fifty ended in another state."}, "notes": ["A learned potential took the relaxation's first steps, and DFT finished it. No distortion of lower symmetry was looked for, except any that an order of spins or orbitals brings, so the crystal may be unstable against one.", "The values with spin–orbit coupling rest on a further run, with no atom moved. All the others leave it out.", "The hull is built from a list of measured and predicted phases of these elements, in the same method. Most of those were relaxed by a learned potential and then loosely by DFT, which in a few left the potential's cell as it was.", "In our tests the cohesive energies of 22 transition metals missed by 0.4 eV per atom on average, and a compound carries its elements' errors in proportion.", "The states at the Fermi level are averaged over about 0.1 eV.", "A label such as Pd1 counts that element's sites, in the structure's order.", "Our list of phases has no other structure of this formula, so none was compared."], "structure": {"cell": {"a": 4.074, "b": 12.241, "c": 3.83}, "sites": [["Mg", "2a", 0, 0, 0], ["Pd", "2c", 0.5, 0, 0.5], ["Pd", "4j", 0, 0.166, 0.5], ["Au", "4i", 0, 0.3365, 0]], "relaxed_in": "r²SCAN", "before_relaxation": {"source": "a guess, made by putting other elements into another crystal's structure, and relaxing or resizing it with learned potentials", "space_group": "Cmmm", "cell": {"a": 4.073, "b": 12.324, "c": 3.828}, "sites": [["Mg", "2a", 0, 0, 0], ["Pd", "2c", 0.5, 0, 0.5], ["Pd", "4j", 0, 0.1656, 0.5], ["Au", "4i", 0, 0.3366, 0]]}}, "values": {"formation_energy_eV_per_atom": -0.415, "energy_above_hull_meV_per_atom": 0, "cohesive_energy_eV_per_atom": 3.89, "band_gap_eV": 0.0, "states_at_fermi_level_per_eV_per_atom": 0.32, "unenhanced_sommerfeld_coefficient_mJ_per_K2_per_mol_of_atoms": 0.76, "density_g_per_cm3": 12.82, "volume_Å3_per_atom": 15.92, "magnetic_order": "none", "formation_energy_with_spin_orbit_eV_per_atom": -0.419, "band_gap_with_spin_orbit_eV": 0.0, "states_at_fermi_level_with_spin_orbit_per_eV_per_atom": 0.32, "dimensions_of_bonding": 3, "is_polar": false, "nearest_neighbours_Å": {"Pd–Au": 2.77, "Mg–Pd": 2.79}, "neighbours": {"Mg": "8 Pd (4 at 2.79 and 4 at 2.80 Å) and 4 Au at 2.86 Å [cuboctahedron]", "Pd1": "4 Au at 2.77 Å, 4 Mg at 2.80 Å and 4 Pd at 2.88 Å [cuboctahedron]", "Pd2": "2 Mg at 2.79 Å, 6 Au (4 at 2.80 and 2 at 2.83 Å) and 4 Pd (2 at 2.88 and 2 at 2.89 Å) [cuboctahedron]", "Au": "8 Pd (2 at 2.77, 4 at 2.80 and 2 at 2.83 Å), 2 Mg at 2.86 Å and 2 Au at 2.94 Å [cuboctahedron]"}, "shortest_distances_of_other_pairs_Å": {"Mg–Mg": 3.83}, "lowest_mixture_of_other_formulas": [{"formula": "Mg2Pd3Au3", "space_group": "Pmmm", "share_of_atoms": 0.444, "formation_energy_eV_per_atom": -0.554, "structure_is_from": "OQMD"}, {"formula": "MgPd5Au2", "space_group": "Pbam", "share_of_atoms": 0.444, "formation_energy_eV_per_atom": -0.319, "structure_is_from": "OQMD"}, {"formula": "PdAu", "space_group": "I4_1/amd", "share_of_atoms": 0.111, "formation_energy_eV_per_atom": -0.111, "structure_is_from": "our own calculations"}], "energy_above_that_mixture_meV_per_atom": -14}, "notes_on_the_results": {"notes": ["The formation energy is relative to hcp Mg, fcc Pd (ferromagnetic in r²SCAN, unlike the real metal; the moments lower it by about 10 meV per atom) and fcc Au.", "The relaxed crystal is itself among the listed phases, one built by analogy with a form of Pd₃Au₂Cd.", "No lower state came from starting with parallel spins."]}, "run_times": {"relaxation_and_ground_state": ["The learned potential PET-MAD, first guess at the structure, which DFT may not use (6 atoms): 11 s on 4 vCPUs (AMD EPYC).", "r²SCAN single point, 5 runs (6 atoms): from 7 s (336 k-points, light settings) to 19 s (864 k-points) on 4 vCPUs (AMD EPYC), summing to 59 s.", "r²SCAN relaxation (6 atoms, 378 k-points, 6 steps): 21 s on 4 vCPUs (AMD EPYC).", "r²SCAN relaxation (6 atoms, 864 k-points, 5 steps): 15 s on 16 vCPUs (AMD EPYC).", "r²SCAN single point with band energies (6 atoms, 480 k-points, bands at 358 k-points): 9 s on 16 vCPUs (AMD EPYC).", "r²SCAN single point with density of states (6 atoms, 192 k-points, 1,536-point k-mesh for the density of states): 15 s on 4 vCPUs (AMD EPYC).", "r²SCAN+SOC single point with density of states (6 atoms, 192 k-points, 1,536-point k-mesh for the density of states): 23 s on 16 vCPUs (AMD EPYC).", "Together these used 20 vCPU-minutes."]}}